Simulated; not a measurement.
{"formula": "Sr6PtSb2", "space_group": "P-62m", "property": "plasma frequency and Fermi velocity", "method": {"name": "r²SCAN+rVV10", "program": "The DFT code and BoltzTraP2 26.3.1", "known_error": "In our tests on 28 metals, its plasma frequencies missed the measured ones by 13% in the median and were mostly too high, most of all in the magnets Fe and FeSn, at 1.7 and 2.6 times the measured."}, "notes": ["BoltzTraP2 interpolated the bands from 2520 irreducible k-points. The sums over the Fermi surface are at 300 K, without spin–orbit coupling. The plasma frequency is Drude's, unscreened. All electrons are taken to have one mean free path λ, which isn't calculated. Correlations that make electrons heavier are left out.", "These are the figures of the magnetic order that is given, and can change much with that order."], "caution": "Some of these results are doubtful; see the notes after them.", "structure": {"cell": {"a": 8.717, "c": 4.755}, "sites": [["Sr", "3f", 0.408, 0, 0], ["Sr", "3g", 0.7552, 0, 0.5], ["Pt", "1a", 0, 0, 0], ["Sb", "2d", "1/3", "2/3", 0.5]], "relaxed_in": "r²SCAN+rVV10", "starting_structure": "a calculated one from the Alexandria database"}, "values": {"plasma_frequency_eV": 1.26, "rms_fermi_velocity_1e5_m_per_s": 2.56, "resistivity_times_mean_free_path_1e-16_ohm_m2": 88.8, "lowest_plasma_frequency_eV": 0.52, "highest_plasma_frequency_eV": 2.05, "resistivity_times_mean_free_path_along_best_axis_1e-16_ohm_m2": 34.8, "resistivity_times_mean_free_path_along_worst_axis_1e-16_ohm_m2": 396, "spin_polarisation_of_current_percent": 8}, "ground_state": {"method": "r²SCAN+rVV10", "program": "dft", "energy_above_hull_meV_per_atom": 80, "magnetic_order": "ferromagnetic", "kind_of_order_is_decided_in_this_method": false}, "notes_on_the_results": {"notes": ["The plasma frequency is 0.52 eV in the ab plane and 2.05 along c, with a root mean square of 1.26.", "The resistivity times λ is 396 × 10⁻¹⁶ Ω m² in the ab plane and 34.8 along c, with a harmonic mean of 88.8.", "The mean plasma frequency is 0.93 eV for the majority spin and 0.85 eV for the minority spin, which add in squares. In these sums the two spins have 0.08 and 0.24 states per eV and atom, with root-mean-square velocities of 3.81 and 2.00 × 10⁵ m/s. With one relaxation time, the current's spin polarisation is 8%, in favour of the majority spin.", "Its free electrons move almost only along one direction. Such a metal often opens a gap by a Peierls distortion, which needs a larger cell or less symmetry than the relaxation allows.", "The remaining notes are on the crystal's structure and ground state.", "The magnetic order is undecided, since a rougher run with opposed spins, which are slight within the atomic spheres, ended near or below parallel spins and wasn't followed up. DFT often gives a metal weak moments that the real one lacks, so this one's may not be real."]}, "run_times": {"this_property": ["r²SCAN+rVV10 single point with band energies, 13 runs (9 atoms, 396 k-points, spin-polarised): from 24 s (bands at 36 k-points) to 2.7 min (bands at 320 k-points) on 16 vCPUs, summing to 15 min.", "BoltzTraP2, band interpolation and Boltzmann transport, 6 runs (9 atoms, 8 bands): from 3 s (36 irreducible k-points) to 79 s (2,520 irreducible k-points) on 4 vCPUs (AMD EPYC), summing to 1.8 min.", "Together these used 4.1 vCPU-hours."]}}